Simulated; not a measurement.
{"formula": "Na2MgHf2S6", "space_group": "C2/m", "property": "orbital make-up of the electronic states", "method": {"name": "r²SCAN, with Löwdin's projections of the states", "program": "our DFT code", "known_error": "In our tests on 61 crystals, our DFT code and VASP agreed within 0.05 eV on a centre and 1 point on a share nine times in ten, but another choice of orbitals often changes a share by 10 to 60% of itself, and typically moves a centre by 0.1 eV, or by 0.3 for an early metal's d and 0.7 for a metal's p."}, "notes": ["Our DFT code projects the states on free atoms' orbitals, made orthogonal by Löwdin's method, and our own script averages over energy, so counts and shares are approximate.", "A shell's centre is the mean energy of the middle 80% of its filled states, over all its element's atoms, and its marks are the means around their 10% and 90% points. Its count includes its share of the bonds, so a formally empty shell has one too.", "Energies are from the valence-band top, and states are counted down to −17 eV. A shell may have gaps between its marks, so its centre is a mean and needn't be a level. Weight in a distant band can pull a mark far out, and the centre too.", "The shares of the highest filled and the lowest empty state are means over any states that are degenerate with them. Those within 0.3 eV can differ, since a flatter band nearby can outweigh that state.", "The rest of the states lies in shells that aren't named, such as most elements' outer s, or in no orbital, as between the atoms. Most metals' empty p shells aren't projected on, so their neighbours' counts and shares take in part of that weight.", "These states are calculated without spin–orbit coupling, which would split Hf 5d.", "The remaining notes are on the crystal's structure and ground state.", "The gap in r²SCAN is typically 20 to 30% too narrow, by our tests."], "values": {"filled_shells": {"Hf 5d": {"electrons_per_atom": 2.6, "centre_eV": null, "lower_mark_eV": null, "upper_mark_eV": -1.5}, "S 3p": {"electrons_per_atom": 4.9, "centre_eV": -2.08, "lower_mark_eV": -3.7, "upper_mark_eV": -0.7}}, "shares_within_0.3_eV_of_the_valence_band_top_percent": {"S 3p": 96, "Hf 5d": 2, "the rest": 2}, "shares_within_0.3_eV_of_the_conduction_band_bottom_percent": {"Hf 5d": 69, "S 3p": 15, "the rest": 15}, "shares_of_the_highest_filled_state_percent": {"S 3p": 98, "the rest": 1}, "shares_of_the_lowest_empty_state_percent": {"Hf 5d": 71, "S 3p": 13, "the rest": 16}}, "structure": {"cell": {"a": 6.391, "b": 11.158, "c": 7.011, "beta": 107.39}, "sites": [["Na", "4g", 0, 0.1639, 0], ["Mg", "2c", 0, 0, 0.5], ["Hf", "4h", 0, 0.3337, 0.5], ["S", "4i", 0.2696, 0, 0.2874], ["S", "8j", 0.2405, 0.1719, 0.7142]], "relaxed_in": "r²SCAN", "starting_structure": "a calculated one from the Alexandria database"}, "ground_state": {"method": "r²SCAN", "program": "our DFT code", "energy_above_hull_meV_per_atom": 0, "magnetic_order": "none"}, "notes_on_the_results": {"notes": ["Part of Hf 5d lies far down, among the s bands, which pull its lower mark down to −11.5 eV, and can pull its centre too, which comes out at −3.68 eV, so neither is given as a value."]}, "run_times": {"this_property": ["Our DFT code, r²SCAN single point with density of states (11 atoms, 100 k-points, 1,089-point k-mesh for the density of states): 29 s on 16 vCPUs (AMD EPYC)."]}}